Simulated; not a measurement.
{"formula": "YIn3S6", "space_group": "P2_1/m", "property": "point defect", "of": {"defect": "Zr on Y's site"}, "method": {"name": "r²SCAN supercell at one k-point, searched from several starting structures in PBEsol, corrected for its size, and set against HSE06's band edges", "program": "VASP 6.6.1, with our DFT code for the band edges and the permittivity, and pydefect 0.10.1 for the correction"}, "notes": ["Charges from +2 to −1 were calculated, in a supercell of 60 atoms whose images lie 10.8 Å apart. There, at one mean-value k-point, away from Γ, VASP relaxed twelve defect structures with PBEsol, and then, with r²SCAN, the best at each charge that the defect held. A relaxation stops, often at its first step in the second functional, once it is predicted to gain under 4 meV more in the first or 8 meV in the second, and that gain is counted. One that runs out of steps may have up to 50 meV left. The size correction (after Kumagai and Oba) uses a static permittivity of 17 to 22 by axis.", "The remaining notes are on the crystal's structure and ground state.", "The gap in r²SCAN is typically 20 to 30% too narrow, by our tests."], "caution": "Some of these results are doubtful; see the notes after them.", "structure": {"cell": {"a": 10.85, "b": 3.852, "c": 11.221, "beta": 111.95}, "sites": [["Y", "2e", 0.2019, 0.25, 0.051], ["In", "2e", 0.334, 0.25, 0.4387], ["In", "2e", 0.5962, 0.25, 0.1692], ["In", "2e", 0.9824, 0.25, 0.7048], ["S", "2e", 0.1049, 0.25, 0.4515], ["S", "2e", 0.2396, 0.25, 0.7976], ["S", "2e", 0.5616, 0.25, 0.3961], ["S", "2e", 0.5895, 0.25, 0.9283], ["S", "2e", 0.7606, 0.25, 0.7449], ["S", "2e", 0.9631, 0.25, 0.101]], "relaxed_in": "r²SCAN", "starting_structure": "a calculated one from the Alexandria database"}, "values": {"host_band_gap_eV": 1.98, "stable_charges": [1, 0], "further_charges_may_be_stable": true, "transition_levels": [{"charges": "+1/0", "above_valence_band_eV": 1.97, "below_conduction_band_eV": 0.01, "kind": "shallow donor"}], "formation_energy_with_fermi_level_at_valence_band_top_eV": {"+2": -0.79, "+1": -1.0, "0": 0.97}, "formation_energy_with_fermi_level_in_mid_gap_eV": -0.01, "growth_for_these_energies": {"favours_the_defect": "most", "chemical_potentials_from_elements_at_0_K_eV": {"Zr": -3.35, "Y": -4.48}, "in_equilibrium_with": ["the phases into which the crystal would decompose, in its place", "solid In₂S₃ from the Materials Project", "solid Y₂S₃ (structure by analogy)", "solid InS from the Materials Project", "solid Y₂ZrS₅ from the Materials Project"]}}, "ground_state": {"method": "r²SCAN", "program": "our DFT code", "energy_above_hull_meV_per_atom": 34, "magnetic_order": "none"}, "notes_on_the_results": {"notes": ["Aligned by the mean electrostatic potential, HSE06's valence-band top lies 0.37 eV below r²SCAN's, and its conduction-band bottom 0.04 eV above r²SCAN's, whose gap is 1.57 eV with the supercell's settings. Unless it is said below, a deep level stays put while those edges move, so its depth changes by that edge's shift.", "The level (+1/0) is shallow: no deeper state of its electron was found by a search that began in PBEsol, and a hydrogen-like model with a calculated band mass of 0.23 free-electron masses binds it by under 0.01 eV.", "At a charge of +1, it has 8 S at 2.59 to 2.91 Å, where Y had 8 S at 2.75 to 3.02 Å.", "These energies put the crystal 34 meV per atom above its competing phases of other formulas, so it is taken as level with them, which narrows the chemical potentials' range or fixes them.", "Where Zr has a partly filled d or f shell, its levels are less sure, since r²SCAN misplaces such a shell. At a charge of −1 the extra electrons spread widely from each of the search's usual starting structures that settled in PBEsol, whose conduction band lies too low. So four distorted starting structures were relaxed again at a k-point where that band lies 0.31 eV higher. None gave a settled structure with those electrons localised in the gap. A DX centre isn't ruled out.", "With the Fermi level less than 1.00 eV above the valence-band top its energy is below zero, so it would form until it had pushed the Fermi level back.", "At a charge of +2, where it isn't stable, the last carriers may be the band's own, which only so small a cell holds near the defect. Only the nearest neighbours are listed, so longer bonds may be left out."], "on_the_method": {"known_error": "Twenty donors' levels were 0.15 eV from measured ones on average, but the seven deeper than 0.1 eV were 0.4 off and the worst 1.4; formation energies were 0.5 eV off for Schottky and Frenkel pairs, nearly all in halides, and a like calculation of neutral oxygen vacancies was 0.8 eV off."}}, "run_times": {"this_property": ["Our DFT code, r²SCAN single point (20 atoms, 24 k-points): 14 s on 4 vCPUs (Intel Xeon 6975P-C).", "Our DFT code, HSE06 single point with band energies (20 atoms, 30 k-points, bands at 3 k-points): 3.9 min on 16 vCPUs (AMD EPYC).", "Our DFT code, r²SCAN single point with band energies (20 atoms, 48 k-points, bands at 4 k-points): 21 s on 4 vCPUs (Intel Xeon).", "Our DFT code, r²SCAN DFPT Γ-point phonons, permittivity and Born charges with their ground state (20 atoms, 40 k-points, further k-points of its own for the field's response): 5.2 min on 4 vCPUs (AMD EPYC).", "pydefect, finite-size charge corrections, 13 runs: 2 s each on 4 vCPUs (Intel Xeon), summing to 26 s.", "Its runs, timed or not, include those on the perfect crystal, and any on an element, but not those behind its hull of competing phases."]}}